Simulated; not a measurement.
{"formula": "Mn3In2Sb3O14", "space_group": "C2/m", "property": "magnetic ordering temperature, exchange couplings and magnons", "method": {"name": "r²SCAN+U (U = 1.7 eV on Mn) fit to collinear orders' energies, with a classical Monte Carlo", "program": "The DFT code and UppASD 6.0.2", "known_error": "On oxides and fluorides with a U it was mostly too low, and came within a quarter of the measured ordering temperature for 7 of 9 in our first test but only 1 of 11 in a second, where it gave 0.1 to 2 times the measured one, and it was far too high for a ferromagnetic iodide."}, "notes": ["These values belong to the calculated collinear order, which may well not be the real one, and another order would have others.", "The couplings are from the energies of collinear orders, with the relaxed crystal held. 32 runs were made, in cells of up to 44 atoms. The k-meshes have 24 to 48 points.", "The model leaves out anisotropy, which can hold a collinear order against a small gain.", "The Curie–Weiss temperature is much rougher than an ordering temperature, and can have the wrong sign where couplings compete.", "A coupling's neighbours are the number of such pairs that an atom of its first site has, on average.", "With a U the couplings and magnons may still be too strong. Classical spins order too low, which can hide that in the temperature.", "An element's sites are numbered as they come in the structure.", "The values leave out spin–orbit coupling.", "The remaining notes are on the crystal's structure and ground state.", "In our tests on oxides of divalent Mn or Ni, the gap in r²SCAN with a U was mostly too narrow, by up to 1.8 eV.", "r²SCAN+U can choose the wrong magnetic order, or give one to a crystal that really has none."], "caution": "Some of these results are doubtful; see the notes after them.", "structure": {"cell": {"a": 12.165, "b": 7.097, "c": 7.252, "beta": 124.18}, "sites": [["Mn", "2a", 0, 0, 0], ["Mn", "2b", 0, 0.5, 0], ["Mn", "2c", 0, 0, 0.5], ["In", "4f", 0.25, 0.25, 0.5], ["Sb", "2d", 0, 0.5, 0.5], ["Sb", "4e", 0.25, 0.25, 0], ["O", "4i", 0.1271, 0, 0.3815], ["O", "4i", 0.1701, 0, 0.9372], ["O", "4i", 0.4034, 0, 0.6392], ["O", "8j", 0.119, 0.289, 0.6782], ["O", "8j", 0.1285, 0.3009, 0.0901]], "relaxed_in": "r²SCAN+U (U = 1.7 eV on Mn)", "starting_structure": "a calculated one from the Materials Project"}, "values": {"curie_temperature_K": null, "mean_field_temperature_K": null, "curie_weiss_temperature_K": -6.9, "model_keeps_the_order": false, "magnon_bandwidth_meV": null, "mean_spins_with_what_they_induce_μB": {"Mn1": 5.0, "Mn2": 4.0, "Mn3": 5.0}, "chief_couplings": [{"pair": "Mn1–Mn2", "distance_Å": 3.55, "neighbours": 2, "spins": "parallel", "J_meV": 1.11}, {"pair": "Mn1–Mn2", "distance_Å": 6.08, "neighbours": 2, "spins": "parallel", "J_meV": -0.21}, {"pair": "Mn1–Mn2", "distance_Å": 6.33, "neighbours": 2, "spins": "parallel", "J_meV": -0.28}, {"pair": "Mn1–Mn3", "distance_Å": 3.63, "neighbours": 2, "spins": "opposed", "J_meV": -0.37}, {"pair": "Mn1–Mn3", "distance_Å": 6.16, "neighbours": 4, "spins": "opposed", "J_meV": -0.03}, {"pair": "Mn2–Mn3", "distance_Å": 5.04, "neighbours": 2, "spins": "opposed", "J_meV": -0.68}, {"pair": "Mn2–Mn3", "distance_Å": 5.07, "neighbours": 4, "spins": "opposed", "J_meV": -0.07}, {"pair": "Mn1–Mn1", "distance_Å": 7.04, "neighbours": 4, "spins": "parallel", "J_meV": -0.23}, {"pair": "Mn1–Mn1", "distance_Å": 7.25, "neighbours": 4, "spins": "parallel", "J_meV": -0.03}, {"pair": "Mn2–Mn2", "distance_Å": 7.04, "neighbours": 4, "spins": "parallel", "J_meV": -0.02}, {"pair": "Mn2–Mn2", "distance_Å": 7.1, "neighbours": 2, "spins": "parallel", "J_meV": -0.1}, {"pair": "Mn3–Mn3", "distance_Å": 7.04, "neighbours": 4, "spins": "parallel", "J_meV": -0.04}, {"pair": "Mn3–Mn3", "distance_Å": 7.1, "neighbours": 2, "spins": "parallel", "J_meV": -0.22}, {"pair": "Mn3–Mn3", "distance_Å": 7.25, "neighbours": 4, "spins": "parallel", "J_meV": -0.13}, {"pair": "Mn3–Mn3", "distance_Å": 7.25, "neighbours": 2, "spins": "parallel", "J_meV": -0.06}]}, "ground_state": {"method": "r²SCAN+U", "program": "dft", "energy_above_hull_meV_per_atom": 40, "magnetic_order": "ferrimagnetic", "kind_of_order_is_decided_in_this_method": false}, "notes_on_the_results": {"notes": ["They are fitted to E = −Σ J e·e over pairs of unit vectors, so a positive J favours parallel spins. There are 19 couplings, out to 7.3 Å, which take in those of longer bonds. Of the couplings, 4 are too small to tell from none, and taken as none. The fit misses the energies by 0.02 meV per spin, where those energies span 2.9 meV per spin. One of the orders lies 0.56 meV per spin below the calculated order.", "All of one atom's couplings add up to: Mn1 +1.06, Mn2 +2.59, Mn3 +1.26 meV. In such a sum each counts as positive where it favours this order. In the model, parallel spins lie 1.7 meV per spin above this order, with the structure held.", "Cooled in UppASD, the model ends in a spiral or canted state, 0.60 meV per spin below this order. That gain is 42.3% of the cooled state's energy. In that state the Mn1–Mn3 pairs at 3.63 Å that are opposed in this order have a mean cosine of +0.41, and the Mn1–Mn2 pairs at 6.33 Å that are parallel in this order have a mean cosine of −0.94.", "In a classical Monte Carlo (UppASD) the cooled state orders at 9.0 K, against 14 K in mean field. Since that state isn't the collinear order that was calculated, neither of its temperatures is given as a value. In a ferrimagnet the Curie–Weiss temperature describes only the susceptibility far above the transition, and says little about the transition itself.", "With the same couplings, quantum spins that all had one S would have mean-field and Curie–Weiss temperatures (S + 1)/S times as large as these classical ones. But the model's moments differ in size, and if the real spins do too, no such factor holds.", "The remaining notes are on the crystal's structure and ground state.", "The magnetic order is undecided, since the lowest states are too close to rank with confidence."]}, "run_times": {"this_property": ["r²SCAN+U single point, 32 runs (spin-polarised): from 11 s (22 atoms, 48 k-points) to 46 s (44 atoms, 24 k-points) on 16 vCPUs (AMD EPYC), summing to 14 min.", "UppASD, classical Heisenberg Monte Carlo temperature scan with the model's ground state (3 spins and 31 couplings per cell, supercells of some thousands of spins): 24 s on 16 vCPUs (AMD EPYC).", "Together these used 3.8 vCPU-hours."]}}